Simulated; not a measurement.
{"formula": "Pd8Sn2Sb", "space_group": "C2/m", "property": "electric field gradients and quadrupole couplings", "method": {"name": "r²SCAN", "program": "our DFT code", "known_error": "In our tests on 74 crystals, 83 quadrupole couplings of various elements lay typically 10% from the measured ones, and within 25% four times in five, though small ones can be far off."}, "notes": ["The gradients are for atoms at rest. Vzz is the tensor's principal value of largest size. A coupling is the size of eQVzz/h, for the isotope's tabulated quadrupole moment Q (Stone, IAEA, INDC(NDS)-0833, 2021). A site's number counts its element's sites in the structure's order.", "Spin–orbit coupling is left out, which can move the gradients at and beside Sn and Sb. In our tests it moved some heavy elements' by next to nothing, and Bi's in Bi₂Se₃ by over half."], "caution": "Some of these results are doubtful; see the notes after them.", "structure": {"cell": {"a": 14.685, "b": 4.186, "c": 6.244, "beta": 107.31}, "sites": [["Pd", "4i", 0.0912, 0, 0.4527], ["Pd", "4i", 0.1694, 0, 0.9288], ["Pd", "4i", 0.3311, 0, 0.7648], ["Pd", "4i", 0.4707, 0, 0.2482], ["Sn", "4i", 0.3009, 0, 0.3282], ["Sb", "2a", 0, 0, 0]], "relaxed_in": "r²SCAN", "starting_structure": "a calculated one from the Alexandria database"}, "values": {"sites": {"Pd1": {"Vzz_1e21_V_per_m2": 2.87, "asymmetry": 0.17, "isotope": "105Pd", "quadrupole_coupling_size_MHz": 45.8, "highest_NQR_line_MHz": 13.7}, "Pd2": {"Vzz_1e21_V_per_m2": 1.25, "asymmetry": 0.74, "isotope": "105Pd", "quadrupole_coupling_size_MHz": 20.0, "highest_NQR_line_MHz": 5.51}, "Pd3": {"Vzz_1e21_V_per_m2": -5.34, "asymmetry": 0.71, "isotope": "105Pd", "quadrupole_coupling_size_MHz": 85.2, "highest_NQR_line_MHz": 23.7}, "Pd4": {"Vzz_1e21_V_per_m2": 4.31, "asymmetry": 0.84, "isotope": "105Pd", "quadrupole_coupling_size_MHz": 68.8, "highest_NQR_line_MHz": 18.7}, "Sn": {"Vzz_1e21_V_per_m2": 8.45, "asymmetry": 0.73}, "Sb": {"Vzz_1e21_V_per_m2": -9.48, "asymmetry": 0.29, "Vzz_axis": "at 29° to its shortest bond (to Pd)", "isotope": "121Sb", "quadrupole_coupling_size_MHz": 124, "highest_NQR_line_MHz": 36.7}}}, "ground_state": {"method": "r²SCAN", "program": "our DFT code", "energy_above_hull_meV_per_atom": 42, "magnetic_order": "none"}, "notes_on_the_results": {"notes": ["By Löwdin's projections, Sb's p orbital along the axis of Vzz holds 1.14 electrons, and the two across it 1.08 each on average. These counts move charge from anions to cations, so they compare only between sites with like neighbours, and to about 0.03 electron. In our tests an imbalance of under 0.2 electron followed the gradient poorly.", "The gradient at Pd1, Pd2, Pd3 and Pd4 is what is left of large parts that cancel. In our repeats of gradients over 0.3 × 10²¹ V/m² that passed our other checks, our DFT code's and VASP's sizes differed by over a quarter at 3 of 36 sites of Pd and 12 of 55 of Pt.", "At Pd1, Pd2, Pd3, Pd4 and Sn, a coarser mesh of k-points may change the gradient by up to a quarter, or by 0.04 × 10²¹ V/m² where it is small.", "Where the asymmetry is near 1, Vzz's sign and axis say little."]}, "run_times": {"this_property": ["Our DFT code, r²SCAN single point with electric field gradients, 2 runs (11 atoms): 20 s (512 k-points) and 50 s (1,125 k-points) on 16 vCPUs (Intel Xeon).", "Our DFT code, r²SCAN single point (11 atoms, 512 k-points): 55 s on 16 vCPUs (Intel Xeon).", "Together these used 33 vCPU-minutes."]}}